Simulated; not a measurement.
{"formula": "Hf4NiAuP2", "space_group": "Pm", "property": "plasma frequency and Fermi velocity", "method": {"name": "r²SCAN", "program": "The DFT code and BoltzTraP2 26.3.1", "known_error": "In our tests on 28 metals, its plasma frequencies missed the measured ones by 13% in the median and were mostly too high, most of all in the magnets Fe and FeSn, at 1.7 and 2.6 times the measured."}, "notes": ["BoltzTraP2 interpolated the bands from 416 irreducible k-points. The sums over the Fermi surface are at 300 K, without spin–orbit coupling. The plasma frequency is Drude's, unscreened. All electrons are taken to have one mean free path λ, which isn't calculated. Correlations that make electrons heavier are left out."], "structure": {"cell": {"a": 5.279, "b": 3.617, "c": 7.666, "beta": 109.83}, "sites": [["Hf", "1a", 0, 0, 0], ["Hf", "1a", 0.4864, 0, 0.455], ["Hf", "1b", 0.0526, 0.5, 0.6137], ["Hf", "1b", 0.5538, 0.5, 0.1322], ["Ni", "1a", 0.9224, 0, 0.3451], ["Au", "1b", 0.6408, 0.5, 0.7567], ["P", "1a", 0.3779, 0, 0.8569], ["P", "1b", 0.129, 0.5, 0.2649]], "relaxed_in": "r²SCAN", "starting_structure": "a calculated one from the Open Quantum Materials Database"}, "values": {"plasma_frequency_eV": 2.93, "rms_fermi_velocity_1e5_m_per_s": 3.17, "resistivity_times_mean_free_path_1e-16_ohm_m2": 20.4, "lowest_plasma_frequency_eV": 1.67, "highest_plasma_frequency_eV": 4.34, "resistivity_times_mean_free_path_along_best_axis_1e-16_ohm_m2": 9.87, "resistivity_times_mean_free_path_along_worst_axis_1e-16_ohm_m2": 56.0}, "ground_state": {"method": "r²SCAN", "program": "dft", "energy_above_hull_meV_per_atom": 87, "magnetic_order": "none"}, "notes_on_the_results": {"notes": ["The plasma frequency is 4.34 eV along b, 2.01 at 10° from a and 1.67 at 10° from the normal to the ab plane, with a root mean square of 2.93. On their own k-mesh, these sums have 0.56 states per eV and atom at the Fermi level.", "The resistivity times λ is 9.87 × 10⁻¹⁶ Ω m² along b, 35.7 at 13° from a and 56.0 at 13° from the normal to the ab plane, with a harmonic mean of 20.4."]}, "run_times": {"this_property": ["r²SCAN single point with band energies, 3 runs (8 atoms, 320 k-points): from 17 s (bands at 320 k-points) to 32 s (bands at 162 k-points) on 16 vCPUs, summing to 67 s.", "BoltzTraP2, band interpolation and Boltzmann transport, 2 runs (8 atoms, 5 bands): 3 s (162 irreducible k-points) and 3 s (416 irreducible k-points) on 4 vCPUs (Intel Xeon).", "Together these used 18 vCPU-minutes."]}}